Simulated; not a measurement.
{"formula": "Mo2N", "space_group": "Pmmn", "property": "surface energy and work function", "of": {"face": "(0 0 1)", "termination": "N, with Mo at 0.26 Å beneath it as cut"}, "method": {"name": "r²SCAN on a slab", "program": "dft", "known_error": "In our r²SCAN tests, work functions were 0.2 eV too low on average and up to 0.7 (37 faces of 16 crystals), and five elements' mean surface energies within 21% of measurement; compounds' are untested."}, "notes": ["The surface stress is rough: in our test on one face of a metal, it went from 0.8 to 1.9 N/m with the mesh and the thickness.", "The cut breaks 49.7 Mo–Mo (3.21 to 3.26 Å) and 33.2 Mo–N (2.23 Å) bonds per nm², for the two new faces together.", "The slab is bare and stoichiometric. A learned potential (PET-OMat) chose its cut and starting positions, from which r²SCAN relaxed it. A reconstruction may have been missed, and no other thickness was tried."], "values": {"surface_energy_J_per_m2": 2.04, "work_function_eV": 4.23, "tensile_surface_stress_averaged_over_directions_N_per_m": 3.7, "outer_atoms_move_out_from_slab_middle_A": {"N": -0.11}}, "measured": ["Measured on Mo2N (phase not stated): work function 5.33 eV."], "structure": {"origin_choice": 2, "cell": {"a": 2.882, "b": 4.187, "c": 5.944}, "sites": [["Mo", "2a", 0.25, 0.25, 0.1166], ["Mo", "2a", 0.25, 0.25, 0.6646], ["N", "2b", 0.25, 0.75, 0.6208]], "relaxed_in": "r²SCAN", "starting_structure": "a calculated one from the Open Quantum Materials Database", "slab": {"atoms": 18, "thickness_A": 17.8, "surface_cell": {"a": 2.88, "b": 4.19, "gamma": 90.0}}}, "ground_state": {"method": "r²SCAN", "program": "dft", "energy_above_hull_meV_per_atom": 2, "magnetic_order": "none"}, "run_times": {"this_property": ["The learned potential PET-OMat, first guess at the structure, which DFT may not use (6 atoms): 9 s on 4 vCPUs (Intel Xeon).", "The learned potential PET-OMat, screening and relaxations of candidate slabs, 3 runs (at most 112 atoms): from 42 s (1 face) to 2.4 min (13 faces) on 16 vCPUs (AMD EPYC), summing to 4.1 min.", "r²SCAN relaxation in a fixed cell, 4 runs (cell with vacuum): from 15 s (18 atoms, 117 k-points, 4 steps) to 35 s (30 atoms, 65 k-points, 8 steps) on 16 vCPUs (AMD EPYC), summing to 1.8 min.", "r²SCAN single point, 6 runs: from 11 s (6 atoms, 3,040 k-points) to 39 s (30 atoms, 152 k-points, cell with vacuum) on 16 vCPUs (AMD EPYC), summing to 2.4 min.", "r²SCAN single point (6 atoms, 2,717 k-points): 21 s on 4 vCPUs (AMD EPYC).", "Together these used 2.2 vCPU-hours.", "These runs were for 4 cuts of its faces together."]}}